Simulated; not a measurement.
{"formula": "La2PtAu3Zn4", "space_group": "P-4m2", "property": "plasma frequency and Fermi velocity", "method": {"name": "r²SCAN", "program": "The DFT code and BoltzTraP2 26.3.1", "known_error": "In our tests on 28 metals, its plasma frequencies missed the measured ones by 13% in the median and were mostly too high, most of all in the magnets Fe and FeSn, at 1.7 and 2.6 times the measured."}, "notes": ["BoltzTraP2 interpolated the bands from 1617 irreducible k-points. The sums over the Fermi surface are at 300 K, without spin–orbit coupling. The plasma frequency is Drude's, unscreened. All electrons are taken to have one mean free path λ, which isn't calculated. Correlations that make electrons heavier are left out."], "values": {"plasma_frequency_eV": 4.13, "rms_fermi_velocity_1e5_m_per_s": 4.78, "resistivity_times_mean_free_path_1e-16_ohm_m2": 15.0, "lowest_plasma_frequency_eV": 3.12, "highest_plasma_frequency_eV": 4.55, "resistivity_times_mean_free_path_along_best_axis_1e-16_ohm_m2": 12.0, "resistivity_times_mean_free_path_along_worst_axis_1e-16_ohm_m2": 30.1}, "structure": {"cell": {"a": 4.535, "c": 9.922}, "sites": [["La", "2g", 0, 0.5, 0.2406], ["Pt", "1a", 0, 0, 0], ["Au", "1b", 0.5, 0.5, 0], ["Au", "2g", 0, 0.5, 0.6272], ["Zn", "1c", 0.5, 0.5, 0.5], ["Zn", "1d", 0, 0, 0.5], ["Zn", "2g", 0, 0.5, 0.8805]], "relaxed_in": "r²SCAN", "starting_structure": "a calculated one from the Alexandria database"}, "ground_state": {"method": "r²SCAN", "program": "dft", "energy_above_hull_meV_per_atom": 43, "magnetic_order": "none"}, "notes_on_the_results": {"notes": ["The plasma frequency is 4.55 eV in the ab plane and 3.12 along c, with a root mean square of 4.13. On their own k-mesh, these sums have 0.58 states per eV and atom at the Fermi level.", "The resistivity times λ is 12.0 × 10⁻¹⁶ Ω m² in the ab plane and 30.1 along c, with a harmonic mean of 15.0."]}, "run_times": {"this_property": ["r²SCAN single point with band energies (10 atoms, 216 k-points, bands at 50 k-points): 35 s on 4 vCPUs (AMD EPYC).", "r²SCAN single point with band energies, 9 runs (10 atoms, 216 k-points): from 14 s (bands at 108 k-points) to 41 s (bands at 808 k-points) on 16 vCPUs (AMD EPYC), summing to 4.7 min.", "BoltzTraP2, band interpolation and Boltzmann transport, 5 runs (10 atoms, 10 bands): from 6 s (50 irreducible k-points) to 19 s (1,617 irreducible k-points) on 4 vCPUs (AMD EPYC), summing to 46 s.", "Together these used 81 vCPU-minutes."]}}